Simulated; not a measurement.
{"formula": "NiTeF6", "space_group": "R-3", "property": "refractive index and optical absorption", "method": {"name": "r²SCAN+U by independent particles, moved to HSE06's gap, without excitons, local fields, phonons or spin–orbit coupling", "program": "dft", "known_error": "We have no test on magnets, and in our tests on 54 other crystals with direct gaps over 1.2 eV, it missed the refractive index measured below the gap by 3% on average."}, "notes": ["In a magnet one shift for all transitions is crude, and those within an ion's own shell, which colour many such crystals, are missing. If p, d or f levels of Te form a band edge, spin–orbit coupling mixes them, which can brighten a weak or forbidden transition, though not one that parity forbids.", "Spin–orbit coupling, which is left out, narrows the band gap by an estimated 0.09 eV, and may move the onsets by as much.", "The onsets share the error of HSE06's gap. In our tests on 44 magnetic insulators of 3d metals, HSE06 missed the measured gap, mostly an edge of absorption, by 0.7 eV on average, and was usually too wide.", "The remaining notes are on the crystal's structure and ground state.", "In our tests on five chlorides and bromides, the gap in r²SCAN with a U was up to 1.5 eV too narrow. We have tested no fluoride, whose gap may be several eV too narrow.", "r²SCAN+U can choose the wrong magnetic order, or give one to a crystal that really has none."], "caution": "Some of these results are doubtful; see the notes after them.", "structure": {"cell": {"a": 5.211, "c": 14.27}, "sites": [["Ni", "3a", 0, 0, 0], ["Te", "3b", 0, 0, 0.5], ["F", "18f", 0.0086, 0.3691, 0.7487]], "relaxed_in": "r²SCAN+U (U = 2.4 eV on Ni)", "starting_structure": "a calculated one from the Alexandria database"}, "values": {"refractive_index_at_long_wavelengths": 1.71, "electronic_permittivity": 2.93, "refractive_index_at_589_nm": 1.75, "refractive_index_at_589_nm_by_polarisation": {"across c": 1.75, "along c": 1.76}, "birefringence_at_long_wavelengths": 0.012, "birefringence_at_589_nm": 0.013, "abbe_number": 26, "onset_of_direct_absorption_at_1_per_μm_eV": 4.91, "onset_above_band_gap_eV": 0.09, "onset_of_direct_absorption_at_10_per_μm_eV": 4.95, "direct_absorption_at_589_nm_per_μm": 0, "efficiency_of_an_ideal_solar_cell_0.5_μm_thick_by_direct_absorption_percent": 0.0}, "ground_state": {"method": "r²SCAN+U", "program": "dft", "energy_above_hull_meV_per_atom": 108, "magnetic_order": "antiferromagnetic"}, "notes_on_the_results": {"notes": ["Every transition is moved up by 1.01 eV, which makes the least direct gap 4.91 eV, as in HSE06. The band gap in HSE06 is 4.82 eV, and without phonons nothing is absorbed between the two.", "The transition across r²SCAN+U's least direct gap is weak: its Kane energy 2|p|²/m is 0.57 eV, as a mean over polarisations (0.86 across c and 0.00 along c). The first transition at that point whose mean Kane energy is 1 eV or more lies 0.83 eV higher. But absorption is strong just above that gap, so the transition across the least direct gap doesn't describe the edge.", "The polarisations' onsets lie close together: their spread, from where one reaches 1 per μm to where all do, is 0.04 eV.", "Up to 12 eV, the mean ε₂, smoothed by 0.1 eV, has peaks of 2.4 at 5.2 eV, 5.0 at 6.1 eV and 2.5 at 9.5 eV.", "The order of its spins splits polarisations that the given structure makes alike, so the spread of the onsets is unsure, and the birefringence may owe something to that order."]}, "run_times": {"this_property": ["HSE06 single point with band energies (16 atoms, 24 k-points, bands at 8 k-points, spin-polarised): 41 s on 16 vCPUs (AMD EPYC).", "r²SCAN+U single point with independent-particle optics (16 atoms, 256 k-points, 135 bands, k·p interpolation between the k-points, spin-polarised): 1.7 min on 16 vCPUs (AMD EPYC).", "r²SCAN+U single point with independent-particle optics (16 atoms, 256 k-points, 1 k-point for the optics, 38 empty bands, spin-polarised): 50 s on 16 vCPUs (AMD EPYC).", "Together these used 51 vCPU-minutes."]}}